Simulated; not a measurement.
{"formula": "V3Mn2", "space_group": "P4/mmm", "property": "plasma frequency and Fermi velocity", "method": {"name": "r²SCAN", "program": "The DFT code and BoltzTraP2 26.3.1", "known_error": "In our tests on 28 metals, its plasma frequencies missed the measured ones by 13% in the median and were mostly too high, most of all in the magnets Fe and FeSn, at 1.7 and 2.6 times the measured."}, "notes": ["BoltzTraP2 interpolated the bands from 390 irreducible k-points. The sums over the Fermi surface are at 300 K, without spin–orbit coupling. The plasma frequency is Drude's, unscreened. All electrons are taken to have one mean free path λ, which isn't calculated. Correlations that make electrons heavier are left out.", "These are the figures of the magnetic order that is given, and can change much with that order.", "The remaining notes are on the crystal's structure and ground state.", "r²SCAN can give a metal moments that are too large, or that the real one lacks, and can choose the wrong order.", "r²SCAN's large moments on V made several metals' volumes over 5% too large in our tests."], "caution": "The crystal's structure or ground state is in some doubt; see the notes after the results.", "values": {"plasma_frequency_eV": 3.84, "rms_fermi_velocity_1e5_m_per_s": 3.59, "resistivity_times_mean_free_path_1e-16_ohm_m2": 13.4, "lowest_plasma_frequency_eV": 2.78, "highest_plasma_frequency_eV": 4.28, "resistivity_times_mean_free_path_along_best_axis_1e-16_ohm_m2": 10.8, "resistivity_times_mean_free_path_along_worst_axis_1e-16_ohm_m2": 26.1, "spin_polarisation_of_current_percent": -15}, "structure": {"cell": {"a": 2.956, "c": 14.862}, "sites": [["V", "1a", 0, 0, 0], ["V", "1d", 0.5, 0.5, 0.5], ["V", "2g", 0, 0, 0.1997], ["V", "2g", 0, 0, 0.3979], ["Mn", "2h", 0.5, 0.5, 0.0995], ["Mn", "2h", 0.5, 0.5, 0.2978]], "relaxed_in": "r²SCAN", "starting_structure": "a calculated one from the Alexandria database"}, "ground_state": {"method": "r²SCAN", "program": "dft", "energy_above_hull_meV_per_atom": 8, "magnetic_order": "ferrimagnetic"}, "notes_on_the_results": {"notes": ["The plasma frequency is 4.28 eV in the ab plane and 2.78 along c, with a root mean square of 3.84.", "The resistivity times λ is 10.8 × 10⁻¹⁶ Ω m² in the ab plane and 26.1 along c, with a harmonic mean of 13.4.", "The mean plasma frequency is 2.51 eV for the majority spin and 2.91 eV for the minority spin, which add in squares. In these sums the two spins have 0.30 and 0.26 states per eV and atom, with root-mean-square velocities of 3.21 and 3.99 × 10⁵ m/s. With one relaxation time, the current's spin polarisation is 15%, in favour of the minority spin.", "The remaining notes are on the crystal's structure and ground state.", "Learned potentials relaxed some other structures of this formula and put them higher, and DFT didn't calculate them, so one may still be lower."]}, "run_times": {"this_property": ["r²SCAN single point with band energies, 5 runs (10 atoms, 676 k-points, spin-polarised): from 15 s (bands at 77 k-points) to 31 s (bands at 320 k-points) on 16 vCPUs (AMD EPYC), summing to 2.1 min.", "BoltzTraP2, band interpolation and Boltzmann transport, 3 runs (10 atoms): from 5 s (25 bands, 390 irreducible k-points) to 6 s (25 bands, 156 irreducible k-points) on 4 vCPUs (AMD EPYC), summing to 17 s.", "Together these used 35 vCPU-minutes."]}}